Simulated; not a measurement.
{"formula": "In2AlAs3", "space_group": "I-4m2", "property": "point defect", "of": {"defect": "Er on In's site"}, "method": {"name": "HSE06 supercell at one k-point, with the atoms held where r²SCAN+rVV10 left them after a search in PBEsol, and corrected for its size, with the 4f electrons of Er held in the core, as many as Er³⁺ has", "program": "VASP 6.6.1, with our DFT code for the band gap and the permittivities, and pydefect 0.10.1 for the correction", "known_error": "This sort of defect wasn't checked systematically, but donors' levels deeper than 0.1 eV were 0.3 eV from measured ones on average, and anion vacancies' 0.5 eV; any level at which the 4f shell of Er gains or loses an electron is missing, and so is any charge that needs one."}, "notes": ["Charges from +2 to −2 were calculated, in a supercell of 54 atoms whose images lie 12.6 Å apart. There, at one mean-value k-point, away from Γ, VASP relaxed 17 defect structures with PBEsol, and then, with r²SCAN+rVV10, the best at each charge that the defect held. A relaxation stops, often at its first step in the second functional, once it is predicted to gain under 4 meV more in the first or 8 meV in the second, and that gain is counted. One that runs out of steps may have up to 50 meV left. The size correction (after Kumagai and Oba) uses a static permittivity of 12.9 to 13.2 by axis.", "VASP then ran HSE06 on one of the defect's structures and on the perfect cell, with the atoms held. Those are the states that were stable in r²SCAN or might become so, and the hybrid hasn't tested any other charge. The valence-band top is the perfect cell's highest level, moved by r²SCAN's step from its k-point to the true top, and the gap of 1.1 eV is HSE06's by our DFT code.", "The 4f electrons of Er are held in the core, so any band edge, level or trapping that they would bring is left out.", "An electron that might trap itself beside it wasn't sought. Only the nearest neighbours are listed, so longer bonds may be left out."], "caution": "The crystal's structure or ground state is in some doubt; see the notes after the results.", "values": {"host_band_gap_eV": 1.12, "stable_charges": [0], "transition_levels": []}, "structure": {"cell": {"a": 4.196, "c": 17.837}, "sites": [["In", "4e", 0, 0, 0.3374], ["Al", "2a", 0, 0, 0], ["As", "2c", 0, 0.5, 0.25], ["As", "4f", 0, 0.5, 0.5742]], "relaxed_in": "r²SCAN+rVV10", "starting_structure": "a calculated one, made by putting other elements into a structure from the Materials Project or the Crystallography Open Database and relaxing it with the learned potential PET-OMat"}, "ground_state": {"method": "r²SCAN+rVV10", "program": "our DFT code", "energy_above_hull_meV_per_atom": 13, "magnetic_order": "none"}, "notes_on_the_results": {"notes": ["The defect is neutral at every Fermi level, with no level found in the gap. No positive state was found to be stable in the gap. No negative state was found to be stable in the gap.", "Counting from the valence-band top, the study from r²SCAN+rVV10's energies, in the same gap, has no level in the gap.", "At a charge of 0, it has 4 As at 2.69 to 2.73 Å, where In had 4 As at 2.62 Å.", "The remaining notes are on the crystal's structure and ground state.", "At its size, the gap in r²SCAN+rVV10 is typically 20 to 40% too narrow, by our tests, and can be under half the real one."]}, "run_times": {"this_property": ["Our DFT code, r²SCAN single point, 2 runs (6 atoms): 9 s (243 k-points) and 10 s (64 k-points) on 4 vCPUs (AMD EPYC).", "Our DFT code, r²SCAN single point with band energies, 2 runs (6 atoms, 144 k-points): 7 s (bands at 3 k-points) and 16 s (bands at 87 k-points) on 4 vCPUs (AMD EPYC).", "Our DFT code, HSE06 single point (6 atoms, 147 k-points): 22 s on 16 vCPUs (AMD EPYC 9R45).", "Our DFT code, r²SCAN single point with band energies (6 atoms, 147 k-points, bands at 4 k-points): 6 s on 4 vCPUs (AMD EPYC 9R45).", "Our DFT code, r²SCAN DFPT Γ-point phonons, permittivity and Born charges with their ground state (6 atoms, 144 k-points, 576-point k-mesh for the density and further k-points of its own for the field's response): 3.1 min on 4 vCPUs (Intel Xeon 6975P-C).", "pydefect, finite-size charge corrections, 14 runs: 2 to 3 s each on 4 vCPUs (AMD EPYC), summing to 36 s.", "Its runs, timed or not, include those on the perfect crystal, and the semilocal search for the defect's structures."]}}